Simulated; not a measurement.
{"formula": "Rb2PdC2", "space_group": "P-3m1", "property": "Seebeck coefficient against doping and temperature", "of": {"carriers": "electrons"}, "method": {"name": "Boltzmann equation at a constant relaxation time, on HSE06's bands with spin–orbit coupling, as our own script fitted them to its levels and r²SCAN's", "program": "The DFT code and BoltzTraP2 26.3.1", "known_error": "In our only tests with gaps over 1 eV in r²SCAN, on three oxides and TiCoSb, whose gaps reach 2.2 eV, it fell short of all 14 measured coefficients, typically by a third."}, "notes": ["BoltzTraP2 interpolated the bands from 413 k-points that symmetry leaves distinct, and misses further points near the edges by about 1 meV.", "Each mass is that of one parabolic band with as many electrons and the same conductivity or Seebeck coefficient.", "The values without an axis are for grains of all orientations side by side.", "While one sign of carrier conducts, the coefficient depends on how the relaxation time changes with energy, and not on its length. The second set of values has scattering in proportion to the density of states, which in doped crystals missed measurements by more, nearly always falling short, and sometimes had the wrong sign.", "The highest power factor is sought among the dopings of 10¹⁷ to 10²¹ per cm³ that give the coefficient the carriers' own sign, and leave the Fermi level within 0.5 eV of the gap.", "Doping only moves the Fermi level in the static crystal's bands, which is crude at 10²¹ per cm³. Phonon drag and polarons are left out, and whether the crystal can be so doped or so heated isn't calculated.", "The remaining notes are on the crystal's structure and ground state.", "In an intermetallic compound, boride, carbide or silicide of a transition metal, the gap in r²SCAN can be too wide as well as too narrow."], "values": {"net_doping_per_cm3": [1e+18, 1e+19, 1e+20, 1e+21], "seebeck_coefficient_microvolt_per_K": {"300 K": [-511, -315, -138, -37], "600 K": [-604, -407, -216, -69], "900 K": [-657, -459, -265, -96]}, "seebeck_coefficient_with_scattering_by_density_of_states_microvolt_per_K": {"300 K": [-458, -264, -97, -8], "600 K": [-548, -351, -164, -32], "900 K": [-600, -402, -210, -55]}, "seebeck_coefficient_by_axis_microvolt_per_K": {"a": {"300 K": [-512, -316, -138, -29], "600 K": [-601, -403, -212, -56], "900 K": [-649, -451, -256, -83]}, "c": {"300 K": [-511, -315, -138, -42], "600 K": [-606, -409, -220, -77], "900 K": [-662, -465, -271, -103]}}, "conductivity_over_relaxation_time_1e18_per_ohm_m_s": {"300 K": [0.056, 0.56, 5.4, 42], "600 K": [0.052, 0.51, 5.0, 40], "900 K": [0.047, 0.47, 4.6, 38]}, "conductivity_over_relaxation_time_by_axis_1e18_per_ohm_m_s": {"a": {"300 K": [0.035, 0.34, 3.3, 24], "600 K": [0.032, 0.31, 3.1, 22], "900 K": [0.028, 0.28, 2.7, 20]}, "c": {"300 K": [0.099, 0.98, 9.5, 78], "600 K": [0.091, 0.91, 8.9, 76], "900 K": [0.085, 0.85, 8.3, 72]}}, "fermi_level_above_the_conduction_band_bottom_eV": {"300 K": [-0.09, -0.03, 0.05, 0.27], "600 K": [-0.24, -0.12, 0.02, 0.26], "900 K": [-0.41, -0.23, -0.04, 0.24]}, "conductivity_mass_in_electron_masses": {"300 K": [0.5, 0.51, 0.52, 0.67], "600 K": [0.55, 0.55, 0.56, 0.7], "900 K": [0.6, 0.6, 0.62, 0.75]}, "seebeck_mass_in_electron_masses": {"300 K": [1.1, 1.2, 1.2, 1.2], "600 K": [1.2, 1.2, 1.2, 1.2], "900 K": [1.2, 1.2, 1.2, 1.1]}, "highest_power_factor_over_relaxation_time_1e10_W_per_m_K2_s": {"300 K": 10, "600 K": 27, "900 K": 42}, "doping_at_that_power_factor_per_cm3": {"300 K": 1e+20, "600 K": 3e+20, "900 K": 4e+20}, "seebeck_coefficient_at_that_power_factor_microvolt_per_K": {"300 K": -133, "600 K": -144, "900 K": -158}, "gap_of_these_bands_eV": 2.33}, "structure": {"cell": {"a": 5.386, "c": 5.267}, "sites": [["Rb", "2d", "1/3", "2/3", 0.2834], ["Pd", "1a", 0, 0, 0], ["C", "2c", 0, 0, 0.3801]], "relaxed_in": "r²SCAN", "starting_structure": "a measured one from the Crystallography Open Database"}, "ground_state": {"method": "r²SCAN", "program": "dft", "energy_above_hull_meV_per_atom": 0, "magnetic_order": "none"}, "notes_on_the_results": {"notes": ["The bands are r²SCAN's, corrected by a fit to HSE06's own levels at 60 k-points. Near the edges the fit misses a point that is left out of it by about 2 meV, on average.", "The bands have a gap of 2.33 eV, against a gap of 1.65 eV in r²SCAN with spin–orbit coupling.", "Within 0.3 eV of their bottom, the conduction bands have minima at L (3 valleys). Valleys with a barrier of under 15 meV between them count as one."]}, "run_times": {"this_property": ["r²SCAN+SOC single point with band energies, 4 runs (5 atoms, 5×5×5 k-mesh): from 5 s (bands at 42 k-points) to 12 s (bands at 249 k-points) on 16 vCPUs (AMD EPYC), summing to 34 s.", "r²SCAN+SOC single point with band energies, 2 runs (5 atoms, 5×5×5 k-mesh): 10 s (bands at 12 k-points) and 12 s (bands at 28 k-points) on 4 vCPUs.", "Gaussian-process model of a hybrid's correction to the bands, 3 runs: 2 s each on 4 vCPUs (AMD EPYC), summing to 6 s.", "HSE06+SOC single point with band energies, 2 runs (5 atoms, 48 k-points, light settings): 57 s (bands at 20 k-points) and 59 s (bands at 28 k-points) on 16 vCPUs (AMD EPYC).", "BoltzTraP2, band interpolation and Boltzmann transport (5 atoms, 5 bands, 413 irreducible k-points): 5 s on 4 vCPUs (AMD EPYC).", "BoltzTraP2, band interpolation and search for valleys (5 atoms, 5 bands, 413 irreducible k-points): 5 s on 4 vCPUs (AMD EPYC).", "Together these used 43 vCPU-minutes."]}}